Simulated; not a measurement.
{"formula": "Hf2PN", "space_group": "P6_3/mmc", "property": "electric field gradients and quadrupole couplings", "method": {"name": "r²SCAN", "program": "dft", "known_error": "In our tests on 74 crystals, 83 quadrupole couplings of various elements lay typically 10% from the measured ones, and within 25% four times in five, though small ones can be far off."}, "notes": ["The gradients are for atoms at rest. Vzz is the tensor's principal value of largest size. A coupling is the size of eQVzz/h, for the isotope's tabulated quadrupole moment Q (Stone, IAEA, INDC(NDS)-0833, 2021).", "Spin–orbit coupling is left out, which can move the gradients at and beside Hf. In our tests it moved some heavy elements' by next to nothing, and Bi's in Bi₂Se₃ by over half."], "caution": "Some of these results are doubtful; see the notes after them.", "values": {"sites": {"Hf": {"Vzz_1e21_V_per_m2": -2.77, "asymmetry": 0.0, "isotope": "177Hf", "quadrupole_coupling_size_MHz": 226, "highest_NQR_line_MHz": 48.4}, "P": {"Vzz_1e21_V_per_m2": 0.62, "asymmetry": 0.0}, "N": {"Vzz_1e21_V_per_m2": -0.25, "asymmetry": 0.0, "Vzz_axis": "along c", "isotope": "14N", "quadrupole_coupling_size_MHz": 0.122, "highest_NQR_line_MHz": 0.092}}}, "structure": {"cell": {"a": 3.372, "c": 11.826}, "sites": [["Hf", "4f", "1/3", "2/3", 0.6024], ["P", "2c", "1/3", "2/3", 0.25], ["N", "2a", 0, 0, 0]], "relaxed_in": "r²SCAN", "starting_structure": "a calculated one from the Open Quantum Materials Database"}, "ground_state": {"method": "r²SCAN", "program": "dft", "energy_above_hull_meV_per_atom": 109, "magnetic_order": "none"}, "notes_on_the_results": {"notes": ["By Löwdin's projections, N's p orbital along the axis of Vzz holds 1.40 electrons, and the two across it 1.39 each on average. These counts move charge from anions to cations, so they compare only between sites with like neighbours, and to about 0.03 electron. In our tests an imbalance of under 0.2 electron followed the gradient poorly.", "At Hf and P, a coarser mesh of k-points may change the gradient by up to a quarter, or by 0.04 × 10²¹ V/m² where it is small."]}, "run_times": {"this_property": ["r²SCAN single point with electric field gradients (8 atoms, 4,032 k-points): 7 s on 16 vCPUs (AMD EPYC).", "r²SCAN single point with electric field gradients (8 atoms, 2,166 k-points): 24 s on 4 vCPUs (Intel Xeon).", "r²SCAN single point (8 atoms, 1,125 k-points): 35 s on 4 vCPUs (Intel Xeon).", "Together these used 5.8 vCPU-minutes."]}}